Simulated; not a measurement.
{"formula": "NiPSe", "space_group": "P2_1/c", "property": "plasma frequency and Fermi velocity", "method": {"name": "r²SCAN", "program": "The DFT code and BoltzTraP2 26.3.1", "known_error": "In our tests on 28 metals, its plasma frequencies missed the measured ones by 13% in the median and were mostly too high, most of all in the magnets Fe and FeSn, at 1.7 and 2.6 times the measured."}, "notes": ["BoltzTraP2 interpolated the bands from 3186 irreducible k-points. The sums over the Fermi surface are at 300 K, without spin–orbit coupling. The plasma frequency is Drude's, unscreened. All electrons are taken to have one mean free path λ, which isn't calculated. Correlations that make electrons heavier are left out.", "These are the figures of the magnetic order that is given, and can change much with that order."], "caution": "The crystal's structure or ground state is in some doubt; see the notes after the results.", "values": {"plasma_frequency_eV": 2.53, "rms_fermi_velocity_1e5_m_per_s": 2.73, "resistivity_times_mean_free_path_1e-16_ohm_m2": 22.9, "lowest_plasma_frequency_eV": 2.18, "highest_plasma_frequency_eV": 2.9, "resistivity_times_mean_free_path_along_best_axis_1e-16_ohm_m2": 18.5, "resistivity_times_mean_free_path_along_worst_axis_1e-16_ohm_m2": 29.2}, "structure": {"cell": {"a": 5.936, "b": 5.681, "c": 5.86, "beta": 104.59}, "sites": [["Ni", "4e", 0.2309, 0.0138, 0.2419], ["P", "4e", 0.1398, 0.1232, 0.8551], ["Se", "4e", 0.3436, 0.62, 0.1575]], "relaxed_in": "r²SCAN", "starting_structure": "a calculated one from the Alexandria database"}, "ground_state": {"method": "r²SCAN", "program": "dft", "energy_above_hull_meV_per_atom": 49, "magnetic_order": "antiferromagnetic", "kind_of_order_is_decided_in_this_method": false}, "notes_on_the_results": {"notes": ["The plasma frequency is 2.90 eV along b, 2.47 at 6° from [10−1] and 2.18 at 5° from [101], with a root mean square of 2.53. On their own k-mesh, these sums have 0.53 states per eV and atom at the Fermi level.", "The resistivity times λ is 18.5 × 10⁻¹⁶ Ω m² along b, 23.3 at 4° from [10−1] and 29.2 at 5° from [101], with a harmonic mean of 22.9.", "The remaining notes are on the crystal's structure and ground state.", "Another structure of this formula, one built by analogy with a form of PdPSe, in space group Pbcn, lies 21 meV per atom below the crystal.", "The magnetic order is undecided, since the lowest states are too close to rank with confidence. Only some starts reach its moments, and DFT often gives such a metal moments that the real one lacks, so this one's may not be real."]}, "run_times": {"this_property": ["r²SCAN single point with band energies, 21 runs (24 atoms, 252 k-points, spin-polarised): from 45 s (bands at 60 k-points) to 5.0 min (bands at 320 k-points) on 16 vCPUs, summing to 38 min.", "BoltzTraP2, band interpolation and Boltzmann transport, 4 runs (24 atoms, 20 bands): from 4 s (60 irreducible k-points) to 8 s (1,141 irreducible k-points) on 4 vCPUs (Intel Xeon), summing to 21 s.", "BoltzTraP2, band interpolation and Boltzmann transport (24 atoms, 20 bands, 3,186 irreducible k-points): 29 s on 32 vCPUs (Intel Xeon).", "Together these used 10 vCPU-hours."]}}